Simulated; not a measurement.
{"material": "A free film of wurtzite (P6₃mc) ZnO with (0001) faces, 7 layers of cations thick, at its crystal's own lattice, bare", "series": ["A free film of wurtzite (P6₃mc) ZnO with (0001) faces, at its crystal's own lattice, bare. What changes is the thickness.", "A free film of a compound in the phase wurtzite (P6₃mc) with (0001) faces, 7 layers of cations thick, at its crystal's own lattice, bare. What changes is the compound."], "method": "Plane-wave PAW DFT in VASP 6.6.1, with static nuclei and a 600 eV cutoff, on a neutral periodic film of Zn7O7 with 14 Å of vacuum and a dipole correction. It was cut from the crystal's r²SCAN+rVV10 structure (indexed on a cell of 3.231, 3.231 and 5.200 Å at 90.0°, 90.0° and 120.0°), with a face of 3.231 × 3.231 Å at 60.0°. Energies are on a 3×6 k-mesh that is shifted off Γ. There is no vibrational energy, substrate or electrode. The learned potential PET-MAD, with an electrostatic term of ours, relaxed 164 arrangements of a face on 1 cut between the layers of cations, with the inside held, and then 27 whole films. With its steps, r²SCAN+rVV10 relaxed 2 structures, and this is the lowest that keeps the phase. The others ended -0.01 eV from it. One that only DFT keeps may have little or no barrier against leaving its phase. No larger cell was searched, and no other phase unless the film fell into it. Every atom was free, with no symmetry. The other functionals' values are single points on that structure and on its crystal's. By our own marks, a film keeps its phase if at most a twentieth of its middle layers' bonds break, as few are new, and as vectors they lie within 0.28 Å of the crystal's on average. A bond that moves by over 1.2 Å counts as broken.", "known_errors": ["r²SCAN+rVV10's bare surface energies, as means over Wulff shapes, against 17 measured on oxides, nearly all by calorimetry on powders: 28% off on average (our mark is 25%), and 7 are too large in size; the changes between them are 79% off (mark 50%), and 37 of 49 go the right way. This missed our marks. The measurements disagree too: monoclinic ZrO2 has 3.45 J/m² by its heat of solution (Radha et al., 2009), and 1.93 by that of adsorbing water (Drazin and Castro, 2015).", "r²SCAN+rVV10's shifts of the outer atoms, against 18 from diffraction on TiO2, Al2O3, MgO and ZnO: 64% off on average (our mark is 40%), and 12 are too large in size; 16 of 18 have the right sign. This missed our marks.", "The crystals' ionisation energies in HSE06, one-shot or self-consistent, against 9 from photoemission on oxides and GaN: 7% off on average (our mark is 10%), and 3 are too large in size; the changes between them are 71% off (mark 50%), and 24 of 27 go the right way. This missed our marks.", "A search with twice the effort, from another seed, found a lower form, by over 0.02 J/m², in 0 of 40 bare films that keep their phase. The largest gain was 0.00 J/m², or 0% of their mean surface energy.", "The records give the forms so found, but a film with no such start may have missed as much.", "In PBEsol, Quantum ESPRESSO's energies for each area differ from VASP's by 1.1% on average, in 82 of our bare films.", "On average over the 27 of our bare ZnO films that had both, one-shot HSE06 differs from self-consistent HSE06 by 0.4% in the energy for each area, +0.32 eV (+5.0%) in the ionisation energy and +0.09 eV (+3.4%) in the gap."], "doubts": ["Some of these results are doubtful; see the notes after them."], "thickness_at_the_crystal's_density_nm": 1.82, "r²SCAN+rVV10_phase": "Of the 16 bonds that its middle has as cut, it has broken 0, and it has made 0 new. As vectors they lie 0.14 Å from the crystal's. The coordination there is 3.9. So it keeps its phase.", "energies": {"about": "The film's energy over that of its crystal, for the area of its two faces, so it's their mean.", "excess_energy_J_per_m2": {"r²SCAN+rVV10": 2.076, "r²SCAN": 1.93, "PBEsol": 1.729, "LDA": 1.781, "spread_as_percent_of_the_main_value": 17}, "the_compound's_usual_phase": "wurtzite (P6₃mc)", "the_film's_energy_over_that_phase's_crystal_meV_per_cation": {"r²SCAN+rVV10": 334.7, "r²SCAN": 311.0, "PBEsol": 278.7, "LDA": 287.1}}, "r²SCAN+rVV10_stress": {"about": "The film's stress beyond its crystal's, as the mean of its two faces. It's positive where a face would shrink, and x is along the cell's first axis.", "excess_stress_N_per_m": {"xx": -4.66, "yy": -4.84, "xy": -0.15}}, "r²SCAN+rVV10_polarisation": {"the_crystal's_bound_charge_by_formal_charges": "0.48 e on each face of the cell (85 μC/cm²), positive on the top", "cations'_mean_shift_against_the_anions_along_x_y_and_the_normal_A": {"in_the_crystal": [0.0, 0.0, 0.624], "in_the_film's_middle": [0.0, 0.0, 0.471]}, "about_that_shift": "The film's is the crystal's, plus the mean change in each middle cation's offset from the centre of the 5 anions that are its nearest in the unstrained crystal.", "that_shift_in_the_middle_along_the_crystal's_as_percent_of_it": 75}, "levels_eV": {"the_top's_vacuum_over_the_bottom's": {"r²SCAN+rVV10": -3.8, "r²SCAN": -3.88, "PBEsol": -3.73, "LDA": -3.82}, "a_triplet's_energy_over_this_state_in_r²SCAN+rVV10": "about 2.6. "}, "r²SCAN+rVV10_structure": {"about": "Coordinations are Hoppe's effective ones, with their weighted bond lengths. An anion's charge is Bader's, with its hydrogens'. A face's anions are those down to 1.2 Å under its outer layer of cations.", "space_group_within_0.05_A": "P3m1", "its_cut_leaves_two_like_faces": false, "the_crystal": {"coordination": 4.0, "bond_A": 1.969, "bader_charge_e": 1.27, "anions": ["2 O on 4 cations at 1.97 Å, -1.27 e"]}, "layers_of_cations_from_the_top": {"coordination": [3.0, 3.8, 3.9, 3.9, 3.9, 3.9, 3.7], "bond_A": [1.904, 1.95, 1.949, 1.949, 1.949, 1.943, 1.914], "bader_charge_e": [1.1, 1.25, 1.27, 1.27, 1.27, 1.29, 1.34]}, "spacings_between_them_A": [2.502, 2.546, 2.545, 2.545, 2.548, 2.562], "their_changes_from_the_crystal's_percent": [-3.8, -2.1, -2.1, -2.1, -2.0, -1.4], "each_face's_anions_and_any_foreign_ones_inside": {"top": ["1 O on 4 cations at 1.96 Å, -1.28 e"], "bottom": ["1 O on 3 cations at 1.89 Å, -1.16 e"]}, "cell_A": [[3.231, 0.0, 0.0], [1.615, 2.798, 0.0], [0.0, 0.0, 29.5]], "fractional_positions": {"Zn": "0.3324 0.3320 0.7632; 0.6663 0.6653 0.6784; 0.3331 0.3324 0.5921; 0.6664 0.6656 0.5058; 0.3328 0.3327 0.4196; 0.6661 0.6657 0.3332; 0.3349 0.3310 0.2464", "O": "0.6656 0.6654 0.7503; 0.3330 0.3319 0.6626; 0.6664 0.6657 0.5761; 0.3330 0.3323 0.4898; 0.6661 0.6660 0.4035; 0.3331 0.3322 0.3181; 0.6661 0.6654 0.2368"}}, "notes_on_the_results": {"doubts": ["The gap of the film is closed in r²SCAN+rVV10, so electrons may have moved between its faces or into empty states. Its k-mesh is then too coarse, so its energies and the vacuum's step are unsure, and no band edge is given.", "By formal charges, the crystal's polarisation and any moved ions leave over 11 μC/cm² on each face. So its energy and stress include those of the field and the changed polarisation throughout it, and aren't its faces' own."]}, "run_times": ["a crystal's r²SCAN+rVV10 relaxation in VASP, with steps from PET-MAD, 4 runs (2 to 4 atoms): 198 to 322 s each on 8 vCPUs (AMD EPYC).", "a search of the faces with the learned potential PET-MAD, 2 runs (14 atoms): 267 to 368 s each on 16 vCPUs (AMD EPYC).", "a film's r²SCAN+rVV10 relaxation in VASP, with steps from PET-MAD, 3 runs (14 atoms): 646 to 2,383 s each on 16 vCPUs (AMD EPYC).", "a film's single points in VASP, in r²SCAN+rVV10, r²SCAN, PBEsol and the LDA, with Bader's charges by critic2 (14 atoms): 832 s on 16 vCPUs (AMD EPYC).", "a film's r²SCAN+rVV10 single point in VASP, as a triplet (14 atoms): 617 s on 16 vCPUs (AMD EPYC).", "a crystal's single points in VASP, in r²SCAN+rVV10, r²SCAN, PBEsol and the LDA, with Bader's charges by critic2, 2 runs (4 atoms): 164 to 258 s each on 8 vCPUs (AMD EPYC).", "a crystal's r²SCAN+rVV10 relaxation in VASP, with steps from PET-MAD (8 atoms): 727 s on 16 vCPUs (AMD EPYC).", "a crystal's one-shot HSE06 single point in VASP, after one in r²SCAN+rVV10, 2 runs (4 atoms): 316 to 370 s each on 8 vCPUs (AMD EPYC)."]}